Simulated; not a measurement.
{"formula": "Y2ScCrS6", "space_group": "P2_1/c", "property": "dielectric response", "method": {"name": "r²SCAN finite displacements for the vibrations and the Born charges, by forces and Berry phases, and PBEsol+U (U = 2.8 eV on Cr) perturbation theory for the electronic permittivity, at 0 K, in its magnetic order and averaged over that order's domains", "program": "dft", "known_error": "In our tests on magnetic insulators, nearly all with a U, PBEsol's electronic permittivity on its own structures was typically 17% above the measured one (17 crystals, whose mean errors ran from 5 to 40%), and in CrN, where it stood in as it does here, both permittivities were about 35% above those of one measured film."}, "notes": ["The indices and the reflectance, at normal incidence, hold well below the gap and above the vibrations, and the polarisability is by Clausius and Mossotti's relation. A single permittivity is a mean over directions, and the single index and the reflectance follow from the mean electronic permittivity. The principal indices are listed lowest first, and the birefringence is their spread.", "Tensors have x along a and y in the plane of a and b, and a Born tensor is that of the atom at its site's listed position, with a row for each direction of the field. An element's sites are numbered in the structure's order.", "The listed frequencies are harmonic, at Γ and transverse, with each degenerate set given once. Stability away from Γ wasn't calculated.", "The remaining notes are on the crystal's structure and ground state.", "r²SCAN can choose the wrong magnetic order, or give one to a crystal that really has none."], "caution": "Some of these results are doubtful; see the notes after them.", "structure": {"cell": {"a": 6.299, "b": 6.89, "c": 11.112, "beta": 123.37}, "sites": [["Y", "4e", 0.2931, 0.1009, 0.7538], ["Sc", "2a", 0, 0, 0], ["Cr", "2d", 0.5, 0, 0.5], ["S", "4e", 0.1251, 0.0384, 0.2591], ["S", "4e", 0.2491, 0.6801, 0.0642], ["S", "4e", 0.3929, 0.1928, 0.0634]], "relaxed_in": "r²SCAN", "starting_structure": "a calculated one from the Alexandria database"}, "values": {"static_permittivity": 20.5, "electronic_permittivity": 9.62, "ionic_permittivity": 10.9, "refractive_index": 3.1, "principal_refractive_indices": [3.006, 3.137, 3.159], "birefringence": 0.153, "reflectance_below_the_gap": 0.263, "electronic_polarisability_Å3_per_formula_unit": 35.7, "static_permittivity_tensor": [[20.1, 0, 0.7], [0, 20.3, 0], [0.7, 0, 21.2]], "electronic_permittivity_tensor": [[9.13, 0, 0.26], [0, 9.98, 0], [0.26, 0, 9.75]], "born_charges_e": [{"site": "Y", "mean": 3.97, "tensor": [[3.95, -0.15, -0.08], [-0.19, 4.26, 0.13], [-0.01, 0.19, 3.69]]}, {"site": "Sc", "mean": 4.45, "tensor": [[4.16, -0.67, 0.81], [0.36, 4.79, 0.12], [-0.42, 0.2, 4.41]]}, {"site": "Cr", "mean": 2.92, "tensor": [[2.68, -0.33, -0.03], [0.02, 3.19, -0.03], [0.43, -0.02, 2.91]]}, {"site": "S1", "mean": -2.56, "tensor": [[-2.39, -0.42, -0.22], [-0.68, -1.94, 0.03], [-0.07, -0.1, -3.36]]}, {"site": "S2", "mean": -2.54, "tensor": [[-2.55, 0.64, -0.29], [0.67, -3.13, 0.26], [-0.16, 0.22, -1.94]]}, {"site": "S3", "mean": -2.55, "tensor": [[-2.44, -0.56, 0.2], [-0.71, -3.18, 0.18], [0.24, 0.11, -2.05]]}], "infrared_active_frequencies_cm-1": [42, 104, 109, 119, 127, 131, 139, 143, 158, 164, 174, 184, 196, 199, 203, 220, 223, 228, 234, 253, 266, 271, 278, 287, 298, 302, 308, 308, 311, 314, 318, 321, 325], "permittivity_that_each_adds": [0.0, 0.0, 0.45, 0.85, 0.0, 0.52, 0.82, 0.03, 0.09, 0.05, 0.42, 0.66, 0.65, 0.13, 0.88, 0.37, 0.33, 0.01, 0.15, 1.3, 0.42, 0.15, 0.25, 0.05, 0.42, 0.06, 0.44, 0.05, 0.62, 0.37, 0.02, 0.0, 0.36], "other_optical_frequencies_cm-1": [89, 94, 100, 108, 125, 154, 180, 185, 187, 195, 195, 220, 234, 254, 269, 283, 284, 289, 292, 305, 311, 338, 348, 359], "highest_polar_longitudinal_frequency_cm-1": 377}, "ground_state": {"method": "r²SCAN", "program": "dft", "energy_above_hull_meV_per_atom": 18, "magnetic_order": "antiferromagnetic"}, "notes_on_the_results": {"notes": ["Perturbation theory here doesn't take r²SCAN with spin, so the electronic permittivity is PBEsol+U's, on the same structure. HSE06 gave no electronic permittivity. One of its runs stopped before its end. So PBEsol stood in for HSE06, with a U of 2.8 eV on Cr. In our tests PBEsol+U's value was 8 to 34% above HSE06's in seven magnets, and 81% in one with a narrow gap, so it doesn't compare well with another crystal's in HSE06.", "Of the 10.9 that the ions add to the mean permittivity, 1.30 comes from the vibration at 253 cm⁻¹ (kinetic energy 41% Cr, 40% S and 11% Sc) and 0.88 from that at 203 cm⁻¹ (44% S, 28% Sc and 23% Cr). The lowest vibration that adds 0.1 or more is at 109 cm⁻¹ (52% Y and 32% S), and adds 0.45. The polar vibrations' mean frequency, weighted by what each adds and taken over inverse squares, is 183 cm⁻¹.", "The lowest optical vibration's kinetic energy is 48% Y and 41% S, and the highest one's 100% S.", "With so narrow a gap the electronic permittivity can be far off.", "The structure's symmetry forbids piezoelectricity.", "For comparison, the crystal was relaxed again and calculated wholly in PBEsol, with a U of 2.8 eV on Cr. Its volume there is 3.4% smaller. Its gap on the k-mesh is then 0.99 eV. That gives a mean electronic permittivity of 9.88 and a static one of 20.3, with the lowest vibration at 48 cm⁻¹. That relaxation, and any run in PBEsol with phonons or Berry phases, count in this record's times, but not in its values.", "The remaining notes are on the crystal's structure and ground state.", "Without a U, the gap in r²SCAN of a compound with moments on an open d shell can be several times too narrow."]}, "run_times": {"this_property": ["r²SCAN finite-difference Γ-point phonons with their ground state (40 atoms, 32 k-points, spin-polarised): 76 min on 16 vCPUs (AMD EPYC).", "r²SCAN single point with Berry-phase polarisation, 61 runs (40 atoms, 72 k-points, spin-polarised): 64 s to 6.5 min each on 16 vCPUs, summing to 2.9 h.", "HSE06 single point (40 atoms, 12 k-points, spin-polarised): 92 s on 16 vCPUs (AMD EPYC).", "HSE06 DFPT permittivity and Born charges with their ground state, unfinished (40 atoms, 12 k-points, spin-polarised): 10 h on 32 vCPUs (Intel Xeon).", "PBEsol+U single point (40 atoms, 12 k-points, spin-polarised): 41 s on 4 vCPUs (Intel Xeon).", "PBEsol+U single point, 3 runs (40 atoms, spin-polarised): from 20 s (48 k-points) to 47 s (64 k-points) on 16 vCPUs, summing to 92 s.", "PBEsol+U single point with band energies, 6 runs (40 atoms, 48 k-points, spin-polarised): from 64 s (bands at 8 k-points) to 3.6 min (bands at 74 k-points) on 16 vCPUs (Intel Xeon), summing to 12 min.", "PBEsol+U DFPT permittivity and Born charges with their ground state (40 atoms, 32 k-points, further k-points of its own for the field's response, spin-polarised): 9.9 min on 16 vCPUs (Intel Xeon).", "PBEsol+U relaxation, 2 runs (40 atoms, spin-polarised): 23 s (12 k-points, 6 steps) and 38 s (32 k-points, 2 steps) on 16 vCPUs.", "PBEsol+U DFPT Γ-point phonons, permittivity and Born charges with their ground state (40 atoms, 32 k-points, further k-points of its own for the field's response, spin-polarised): 21 min on 16 vCPUs (AMD EPYC).", "Together these used 398 vCPU-hours."]}}